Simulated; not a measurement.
{"title": "The resistivity that dilute In adds to CuAl2", "method": "Plane-wave PAW DFT in our DFT code, at 570 eV with a Fermi–Dirac smearing of 0.1 eV. In a small cell of 96 sites, r²SCAN relaxed each defect from one or more shaken starts with no symmetry, and the lowest end was searched for lower electronic and magnetic states in each functional but LAK, which is run without spin, and only where r²SCAN finds no moment. A moment that gains under 0.01 eV is dropped. That form, and up to two within 0.2 eV of it, were then relaxed with their symmetry held in a large cell of 192 sites at the crystal's own lattice, which chose between them. The resistivity is that of a lone defect in the infinite metal, to all orders in the large cell's self-consistent potential (on 3×3×3 k-points), and is averaged over its equivalent sites and orientations. One at.% is one defect for each 100 of the crystal's atoms. PBEsol, RPBE and LAK take the same structure, scaled to their own volume of the crystal. It's the cold, dilute limit, with no phonons, clusters or Kondo effect, and with no spin–orbit coupling unless that is named.", "our tests": "In our r²SCAN tests on about ten symmetric defects in six good metals, a denser mesh or a smearing of 0.04 eV changed the resistivity by at most 2%, and a cell of half the size by at most 4% (or 5% for one very weak scatterer). On 28 impurities' places, about twice as many fresh starts of the same kinds found nothing lower by more than about 0.01 eV, but other kinds of start often did. The functionals' spread is no bound on the error. Where H, B, C, N, O, F, P, S, Cl or Ar stands for a host atom, it was also searched from farther off that site. That found a lower form or pair at about one site in five, as their records say. Other guests had that search only in a few roomy hosts. About 600 of the searched sites also had a wider search in VASP, which led to a still lower form or pair at about 4% of them, so some of the rest probably have one too.", "lab check": "This method passed its lab check on elemental metals. The main method differed from the measured residual resistivities of 67 solutes and vacancies, in 12 elemental metals, by 30% on average, where our limit for passing is 35%. The 6 vacancies were off by a factor of 1.6 on average (5 too high), and the 12 solutes in cobalt by a factor of 1.6 on average (11 too low). The worst was a magnetic solute, too low by a factor of 4.9 in r²SCAN, but within a quarter in three other functionals. The main method differed from 6 less certain values, among them Ru's only two, by a factor of 2.3 on average. We found no measurement for Rh, Ir or a compound.", "host": {"formula": "CuAl2", "structure": "θ phase", "space group": "I4/mcm (140)", "a, b and c in r²SCAN, Å": [6.001, 6.001, 4.8]}, "defects": [{"defect": "In on the Cu site", "the added resistivity in the dilute limit, in µΩ·cm per at.%, as a mean over directions": {"r²SCAN": 1.31, "PBEsol": 1.12, "RPBE": 1.09, "LAK": 1.38}, "the methods' range, as % of their mean": 24, "that resistivity along each axis, in r²SCAN": {"a": 1.35, "c": 1.22}, "that resistivity from the small cell, in r²SCAN": {"relaxed": 1.25, "with the host's atoms left on their sites": 1.64}, "the relaxed defect, in r²SCAN": {"nearest atoms' distances from it, Å (and those of their sites in the perfect crystal)": ["2 Cu at 2.47 (2.40)", "8 Al at 2.77 (2.56)"], "largest move of a host atom, Å": 0.21, "swelling of the crystal at a fixed number of sites, Å³, from the stress": 18.9}, "search": {"starts": 1}, "doubts": ["Some of these results are doubtful; see the notes after them."], "notes_on_the_results": {"doubts": ["In r²SCAN it lies 0.6 eV above two separate defects, In on the Al site and Al on the Cu site, so it's probably only metastable against parting into those."]}}, {"defect": "In on the Al site", "the added resistivity in the dilute limit, in µΩ·cm per at.%, as a mean over directions": {"r²SCAN": 0.581, "PBEsol": 0.518, "RPBE": 0.488, "LAK": 0.563}, "the methods' range, as % of their mean": 17, "that resistivity along each axis, in r²SCAN": {"a": 0.625, "c": 0.492}, "that resistivity from the small cell, in r²SCAN": {"relaxed": 0.551, "with the host's atoms left on their sites": 0.214}, "the relaxed defect, in r²SCAN": {"nearest atoms' distances from it, Å (and those of their sites in the perfect crystal)": ["4 Cu at 2.65 (2.59)", "1 Al at 2.79 (2.60)", "2 Al at 2.97 (2.91)", "4 Al at 3.07 (3.02)", "2 Al at 3.20 (3.15)", "2 Al at 3.31 (3.29)"], "largest move of a host atom, Å": 0.19, "distance from the site's middle, Å": 0.11, "swelling of the crystal at a fixed number of sites, Å³, from the stress": 8.2, "Bader charge, e": -0.09, "host atoms' median Bader charges, e": {"Cu": -2.12, "Al": 1.06}}, "search": {"starts": 1}}], "where it sits": {"about": "Each place's energy over the lowest one's, in eV, with any host atom that it replaces returned to the crystal. Vibrations are left out, and this doesn't say how much dissolves. The energies depend on the host's chemical potentials, and are given at the two outer bounds, where one of its own point defects costs nothing. A compound that forms a second phase first can stop an eV or more short of either. A functional is left out if those defects lack it, or if in it they would form by themselves. A place that is lowest at both bounds is lowest at any composition, and otherwise these don't settle it.", "at the bound that is rich in Cu": {"on the Cu site": {"r²SCAN": 1.89, "PBEsol": 1.8, "RPBE": 1.66}, "on the Al site": {"r²SCAN": 0.0, "PBEsol": 0.0, "RPBE": 0.0}}, "at the bound that is rich in Al": {"on the Cu site": {"r²SCAN": 0.56, "PBEsol": 0.47, "RPBE": 0.53}, "on the Al site": {"r²SCAN": 0.0, "PBEsol": 0.0, "RPBE": 0.0}}, "halfway between those": {"on the Cu site": {"r²SCAN": 1.22, "PBEsol": 1.13, "RPBE": 1.09}, "on the Al site": {"r²SCAN": 0.0, "PBEsol": 0.0, "RPBE": 0.0}}}, "series": ["The resistivity of In in place of an atom in conductors for wiring", "The resistivity of foreign atoms on the Cu site of CuAl2", "The resistivity of foreign atoms on the Al site of CuAl2"], "structures, in r²SCAN": {"crystal": {"primitive vectors, Å": [[0.0, 0.0, -4.8004], [3.0007, -3.0007, -2.4002], [-3.0007, -3.0007, 2.4002]], "atoms, Å": ["Cu 0 0 -1.2001", "Cu 0 0 -3.6003", "Al 0.9557 -2.045 -2.4002", "Al -0.9557 -3.9564 -2.4002", "Al -0.9557 -2.045 0", "Al 0.9557 -3.9564 -4.8004"], "supercell, in primitive vectors": [[4, -2, 2], [2, -2, -2], [0, 2, -2]]}, "In on the Cu site": {"place in the crystal, Å": [0.0, 0.0, -1.2], "nearest atoms, from there": ["In 0 0 0", "Cu 0 0 -2.467", "Cu 0 0 2.467", "Al 0.999 -2.217 -1.318", "Al -0.999 -2.217 1.318", "Al 0.999 2.217 1.318", "Al 2.217 -0.999 1.318", "Al 2.217 0.999 -1.318", "Al -0.999 2.217 -1.318", "Al -2.217 0.999 1.318", "Al -2.217 -0.999 -1.318", "Cu -3.016 -3.016 0", "Cu 3.016 3.016 0", "Cu -3.016 3.016 0", "Cu 3.016 -3.016 0"]}, "In on the Al site": {"place in the crystal, Å": [0.956, -2.045, -2.4], "nearest atoms, from there": ["In -0.076 -0.076 0", "Cu -0.983 2.102 1.214", "Cu -0.983 2.102 -1.214", "Cu 2.102 -0.983 -1.214", "Cu 2.102 -0.983 1.214", "Al -2.045 -2.045 0", "Al 1.121 1.121 2.443", "Al 1.121 1.121 -2.443", "Al -1.939 0.009 2.438", "Al 0.009 -1.939 -2.438", "Al -1.939 0.009 -2.438", "Al 0.009 -1.939 2.438", "Al 3.02 1.092 0", "Al 1.092 3.02 0", "Al 1.122 -3.046 0", "Al -3.046 1.122 0", "Cu -0.947 -3.966 1.206", "Cu -0.947 -3.966 -1.206", "Cu -3.966 -0.947 1.206", "Cu -3.966 -0.947 -1.206", "Cu -0.957 2.046 -3.605", "Cu 2.046 -0.957 -3.605", "Cu -0.957 2.046 3.605", "Cu 2.046 -0.957 3.605", "Al 4.117 -1.922 0", "Al -1.922 4.117 0"]}}, "run_times": ["r²SCAN relaxation of the perfect crystal in our DFT code (6 atoms): 16 s on 8 vCPUs (AMD EPYC).", "r²SCAN relaxations from several starts, without symmetry, in our DFT code, 2 runs (96 atoms): 402 to 937 s each on 16 vCPUs (AMD EPYC, Intel Xeon).", "r²SCAN search for lower electronic states in our DFT code, 2 runs (96 atoms): 235 to 299 s each on 16 vCPUs (AMD EPYC, AMD EPYC 9R45).", "PBEsol stresses of the perfect crystal, for its volume, in our DFT code (6 atoms): 25 s on 8 vCPUs (AMD EPYC).", "PBEsol search for lower electronic states in our DFT code, 2 runs (96 atoms): 238 to 265 s each on 16 vCPUs (AMD EPYC, Intel Xeon).", "RPBE stresses of the perfect crystal, for its volume, in our DFT code (6 atoms): 25 s on 8 vCPUs (AMD EPYC).", "RPBE search for lower electronic states in our DFT code, 2 runs (96 atoms): 156 to 341 s each on 16 vCPUs (AMD EPYC 9R45, Intel Xeon).", "r²SCAN relaxation in our DFT code, 2 runs (192 atoms): 218 s each on 16 vCPUs (Intel Xeon 6975P-C).", "r²SCAN residual resistivity in our DFT code, 6 runs (96 to 192 atoms): 114 to 489 s each on 16 vCPUs (AMD EPYC, AMD EPYC 9755, Intel Xeon 6975P-C).", "PBEsol residual resistivity in our DFT code, 2 runs (192 atoms): 385 to 405 s each on 16 vCPUs (AMD EPYC 9755, Intel Xeon).", "RPBE residual resistivity in our DFT code, 2 runs (192 atoms): 214 to 242 s each on 16 vCPUs (AMD EPYC, Intel Xeon).", "LAK stresses of the perfect crystal, for its volume, in our DFT code (6 atoms): 29 s on 8 vCPUs (AMD EPYC).", "LAK residual resistivity in our DFT code, 2 runs (192 atoms): 226 to 843 s each on 16 vCPUs (AMD EPYC, Intel Xeon).", "r²SCAN single point on the perfect supercell in our DFT code, 2 runs (96 to 192 atoms): 13 to 20 s each on 16 vCPUs (AMD EPYC).", "PBEsol single point on the perfect supercell in our DFT code (192 atoms): 22 s on 16 vCPUs (AMD EPYC).", "RPBE single point on the perfect supercell in our DFT code (192 atoms): 16 s on 16 vCPUs (AMD EPYC).", "r²SCAN stresses of the perfect crystal, for its volume, in our DFT code (6 atoms): 40 s on 8 vCPUs (AMD EPYC)."]}